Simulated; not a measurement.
{"formula": "C5H3ClN2O2", "space_group": "P2_1/c", "property": "Bader charges", "method": {"name": "r²SCAN+rVV10, with Bader's analysis of the density", "program": "our DFT code", "known_error": "In our tests on over 100 crystals, our DFT code's and VASP's mean charges of an element differed by 0.01 e in the median, and by about 0.3 e at most, in perchlorates, where our DFT code's match a calculation with all the electrons."}, "notes": ["Sites are numbered by element in the order of the structure's list, and are given only where an element's atoms differ by 0.05 e or more.", "A Bader charge is not an oxidation state: in a salt it's usually smaller, and in an alloy it also counts how the atoms share the space.", "Our own script averages the atoms' charges, and gives any maximum of the density on a bond between two like atoms of a non-metal or metalloid to those atoms.", "The remaining notes are on the crystal's structure and ground state.", "In a crystal of molecules, the gap in r²SCAN+rVV10 was typically 35 to 45% narrower than by G₀W₀ in our tests."], "values": {"mean_charges_e": {"C": 0.33, "H": 0.13, "O": -0.48, "N": -0.45, "Cl": -0.17}, "charges_of_unlike_sites_e": {"C1": 0.02, "C2": 0.55, "C3": 0.01, "C4": 0.77, "C5": 0.28, "H1": 0.18, "H2": 0.1, "H3": 0.12, "N1": -1.28, "N2": 0.38}, "mean_basin_volumes_Å3": {"C": 9.5, "H": 5.7, "O": 15.8, "N": 10.7, "Cl": 28.2}}, "structure": {"cell": {"a": 7.223, "b": 11.943, "c": 7.647, "beta": 117.93}, "sites": [["C", "4e", 0.0389, 0.0596, 0.2643], ["C", "4e", 0.1039, 0.7245, 0.4264], ["C", "4e", 0.1151, 0.6099, 0.4042], ["C", "4e", 0.1982, 0.2409, 0.3664], ["C", "4e", 0.1998, 0.1257, 0.4001], ["H", "4e", 0.036, 0.5294, 0.7915], ["H", "4e", 0.2216, 0.7318, 0.0552], ["H", "4e", 0.2421, 0.5616, 0.5155], ["O", "4e", 0.3101, 0.5107, 0.1388], ["O", "4e", 0.4572, 0.6048, 0.8588], ["N", "4e", 0.0484, 0.2115, 0.7078], ["N", "4e", 0.3625, 0.0699, 0.5734], ["Cl", "4e", 0.381, 0.1685, 0.0356]], "relaxed_in": "r²SCAN+rVV10", "starting_structure": "a measured one from the Crystallography Open Database"}, "ground_state": {"method": "r²SCAN+rVV10", "program": "our DFT code", "energy_above_hull_meV_per_atom": 521, "magnetic_order": "none"}, "notes_on_the_results": {"notes": ["The remaining notes are on the crystal's structure and ground state.", "Its volume ends 8% smaller than in the measured structure from which it began. The calculation leaves out thermal and zero-point expansion.", "Another structure of this formula, a measured one (COD 2225471) in space group P1, made of separate C₅H₃O₂N₂Cl molecules whose atoms are bonded differently, lies 19 meV per atom below the crystal."]}, "run_times": {"this_property": ["Our DFT code, r²SCAN+rVV10 single point with Bader charges (52 atoms, 90 k-points): 30 s on 16 vCPUs (AMD EPYC)."]}}